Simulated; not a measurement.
{"property": "capture of carriers at a defect's level", "host": "zinc-blende GaAs", "formula": "GaAs", "space_group": "F-43m", "defect": "C on a site of As next to a vacancy of As", "symbol": "C_As–v_As", "level": "(+2/+1)", "series": ["Capture at the levels of C_As–v_As in zinc-blende GaAs", "Capture at the (+2/+1) level of C_As in zinc-blende GaAs, alone and with a neighbouring defect", "Capture at the (+2/+1) level of v_As in zinc-blende GaAs, alone and with a neighbouring defect"], "method": "Every value is calculated by DFT, and not measured, in our plane-wave PAW DFT code. Each is under its method's name: the screened hybrid HSE06; DD-r²SCAN, which is r²SCAN with a share of 1/ε∞ = 0.086 of unscreened exact exchange; the middle-range hybrid HISS; or plain r²SCAN, whose gap is too narrow. The cell has 216 sites, on r²SCAN's lattice, with one mean-value k-point and smooth cutoffs centred on 390 eV (HSE06, DD-r²SCAN, HISS and r²SCAN). The defect's runs and the band edges take large frozen cores for As. Each charge's start came from a search of many sites, shapes and spins in r²SCAN and HSE06, on an earlier build. HSE06 relaxed those starts. To find two states that a downhill path joins, one charge's structure is then given the other charge and relaxed. Each method relaxed both states at those spins, and followed each along the line through the minima, with closed shells kept unpolarised. Lower electronic states were searched for at both minima's structures, and not at the other points. The points take a looser SCF tolerance than the default, which moved a test's energy by under 0.2 meV. Where the carrier leaves its orbital on the defect, the difference of the two curves is extended as a straight line. Levels have Kumagai and Oba's correction (Phys. Rev. B 89, 195205), and count from that method's own band edges. The ions beyond the cell are added, as a second vibration that a point charge displaces, to the relaxation energies, Huang–Rhys factors, light, barriers and cross-sections. Cross-sections follow Alkauskas, Yan and Van de Walle (Phys. Rev. B 90, 075202), on each method's anharmonic curves. All take HSE06's electron–phonon coupling with the bands within 26 meV of the edge, uncorrected for the cell's charge, and a point charge's Sommerfeld factor at HSE06's harmonic mean mass. That analysis is by our own code. There is no spin–orbit coupling, dispersion term, vibrational entropy or narrowing of the gap by vibrations.", "lab_check": {"result": "This kind missed most of the marks that were set before it was compared with measurements. Only its levels passed. The figures are HSE06's, mostly for Si, Ge and GaN, and no gate oxide or silicon nitride was checked.", "levels": "Passed in HSE06 and DD-r²SCAN, and missed in the other two. 55 of 57 were found, and missed by 0.13 eV on average (10% of the gap), and by up to 0.67. DD-r²SCAN's missed by 0.13, HISS's by 0.18 and r²SCAN's by 0.28. Differences within a host missed by 0.14 eV, which is 90% of their mean size, though those over 0.2 eV had the right sign in 93% of pairs. The only three in oxides (Ga₂O₃ and ZnO) were all about 0.4 eV too shallow (34 to 71% of their depth). HSE06's gaps of GaN and AlN are 8% too narrow, and the other hybrids' 5 to 16% too wide. Oxides' gaps may be further off.", "relaxation_energies": "Missed. 20 were too large by 0.17 eV on average (53% of the measured mean), as an offset and not a factor, and the other hybrids' were larger still. In GaN about 0.07 eV of that comes from how the measured ones are defined. Changes within a host were good to 28%, and those over 0.1 eV had the right sign in 96% of pairs. Ten phonon energies were 37% too low, largely as they leave out the ions beyond the cell.", "light": "Missed. All 16 energies were too low, by 0.45 eV on average (17%; DD-r²SCAN's missed by 12% and HISS's by 11%) and by up to 1.3 in ZnO, though changes over 0.2 eV within a host all had the right sign. Ten widths in GaN were within 11% on average, but their order was unreliable.", "cross_sections": "Missed badly. 30 of 44 got a value. The 16 that release under three times their relaxation energy were off by a median factor of 10, and by up to 10⁵. The other 14 were off by a median factor of about 6,000, and by up to 10¹⁰ or more, nearly all too low, as were all 7 at attractive centres.", "barriers": "Missed. The cross-sections' own had a value for only 11, which missed by 0.02 eV on average, or as much as their size. Of the 16 classical barriers on the curves, 8 were under 0.1 eV, and the rest were 0.12 to 2.3 eV. So a high barrier or a small cross-section here doesn't show that the real capture is slow."}, "known_error": "A random sample, of 69 levels of 25 defects, was repeated in HSE06 in a cell about twice as large, at one k-point. In gaps over 2 eV the levels moved by 0.3% of the gap on average, the relaxation energies by 1.5% of their mean and the barriers by 5% of theirs. In narrower gaps those were 1.3%, 7% and 27%, the last mostly in a few cases. Cross-sections typically moved under twofold, but at worst by over 10⁵ (in Ge). By the later, fuller set of those repeats, about one in nine distances between the minima, and one in seven Huang–Rhys factors, moved by 10% or more. Searching 26 crossings in all coordinates changed their barriers by about 20% of their mean, and lowered 5 by over 0.1 eV. In a small cell, VASP's HSE06 repeated 172 sums of the two relaxation energies to 0.3% of their mean in the wider gaps, and to 0.5% in the narrower. In one more it ended in another electronic state, and was 55% higher. A barrier that rests on an extended curve is rough. Searching 61 defects again, with three times the random moves, found a lower state at 7 of their 183 stable charges (4%).", "definitions": "Q is the mass-weighted distance along the straight line from the higher charge's minimum (x = 0) to the lower's (x = 1). A charge's relaxation energy is its energy at the other's structure above its own minimum. Its phonon energy is from the cell's curvature along Q about that minimum, and its Huang–Rhys factor counts the phonons in its relaxation. A barrier on the curves is the least classical energy at which the two states meet, with the carrier at its band's edge. Tunnelling or a crossing off the line can make a real activation energy far lower, and a repulsive centre's field adds to it. Marcus's is (released − λ)²/4λ, for the mean relaxation energy λ, where the two are within twofold. A capture is inverted if it releases more than the final charge's relaxation energy. Light's energies are vertical ones, between the level and that band's edge. They're given where they lie in the gap and both charges keep the carrier on the defect, and don't show that it glows. A width is at half height, for a Gaussian. It takes one vibration along the line for all those in the cell, and so is narrower than they would give wherever soft and stiff ones both take part. A cross-section is for direct capture by many phonons alone, into one final structure, and is the coefficient over √(3kT/m), with the density-of-states mass. It leaves out capture through excited or hydrogen-like states, other vibrations, Auger capture and light, so a real one can be far larger. The carrier is taken to be in its band, though many oxides trap holes by themselves. A host's atom between the sites, with an empty site beside it, has sometimes just swung aside by about 1 Å, with its bonds whole. A small v is a vacancy.", "notes_with_values_in_HSE06_unless_they_name_another_method": ["Some of these results are doubtful; see the notes after them."], "band_gap_eV": {"HSE06": 1.35, "DD-r²SCAN": 1.35, "HISS": 1.72, "r²SCAN": 0.96}, "level_above_valence_band_eV": {"HSE06": 0.47, "DD-r²SCAN": 0.42, "HISS": 0.67, "r²SCAN": 0.19}, "distance_between_the_minima_u½Å": {"HSE06": 5.56, "DD-r²SCAN": 5.43, "HISS": 5.23, "r²SCAN": 5.27}, "longest_move_of_an_atom_Å": {"HSE06": 0.55, "DD-r²SCAN": 0.55, "HISS": 0.54, "r²SCAN": 0.5}, "part_of_each_relaxation_energy_from_ions_beyond_the_cell_eV": 0.01, "states": [{"charge": 2, "net_spin_μB": 0, "structure_in_HSE06": "One C lies on a 4-fold site of As, with 4 Ga at 1.97 to 2.08 Å. A 4-fold site of As is empty, 4.11 Å from the C.", "relaxation_energy_eV": {"HSE06": 0.56, "DD-r²SCAN": 0.54, "HISS": 0.59, "r²SCAN": 0.47}, "phonon_energy_meV": {"HSE06": 13, "DD-r²SCAN": 13, "HISS": 14, "r²SCAN": 12}, "Huang_Rhys_factor": {"HSE06": 44.0, "DD-r²SCAN": 42.0, "HISS": 43.0, "r²SCAN": 38.0}}, {"charge": 1, "net_spin_μB": 1, "structure_in_HSE06": "One C lies on a 4-fold site of As, with 4 Ga at 1.97 to 2.08 Å. A 4-fold site of As is empty, 4.09 Å from the C.", "relaxation_energy_eV": {"HSE06": 0.35, "DD-r²SCAN": 0.35, "HISS": 0.33, "r²SCAN": 0.33}, "phonon_energy_meV": {"HSE06": 11, "DD-r²SCAN": 12, "HISS": 12, "r²SCAN": 11}, "Huang_Rhys_factor": {"HSE06": 30.0, "DD-r²SCAN": 30.0, "HISS": 27.0, "r²SCAN": 29.0}}], "electron_capture": {"reaction": "C_As–v_As(+2) + e⁻ → C_As–v_As(+1)", "centre": "attractive", "energy_released_eV": {"HSE06": 0.88, "DD-r²SCAN": 0.93, "HISS": 1.05, "r²SCAN": 0.77}, "barrier_on_the_curves_eV": {"HSE06": "not found, as the level stops moving", "DD-r²SCAN": "not found, as the level stops moving", "HISS": "not found, as the level stops moving", "r²SCAN": "not found, as the level stops moving"}, "Marcus's_barrier_eV": {"HSE06": 0.1, "DD-r²SCAN": 0.13, "HISS": 0.19, "r²SCAN": 0.08}, "emitted_light_eV": {"HSE06": 0.53, "DD-r²SCAN": 0.58, "HISS": 0.72, "r²SCAN": 0.44}, "its_width_at_0_K_eV": {"HSE06": 0.11, "DD-r²SCAN": 0.11, "HISS": 0.11, "r²SCAN": 0.12}, "absorbed_light_that_frees_the_carrier_eV": {"HISS": 1.64}, "no_cross_section": "The curves give none."}, "hole_capture": {"reaction": "C_As–v_As(+1) + h⁺ → C_As–v_As(+2)", "centre": "repulsive", "energy_released_eV": {"HSE06": 0.47, "DD-r²SCAN": 0.42, "HISS": 0.67, "r²SCAN": 0.19}, "barrier_rests_on_an_extended_curve_in": "HISS", "barrier_on_the_curves_eV": {"HSE06": 0.0, "DD-r²SCAN": 0.01, "HISS": 0.0, "r²SCAN": 0.04}, "Marcus's_barrier_eV": {"HSE06": 0.0, "DD-r²SCAN": 0.0, "HISS": 0.02, "r²SCAN": 0.03}, "emitted_light_eV": {"HISS": 0.08}, "absorbed_light_that_frees_the_carrier_eV": {"HSE06": 0.82, "DD-r²SCAN": 0.77, "HISS": 1.0, "r²SCAN": 0.52}, "direct_multiphonon_cross_section_at_300_K_cm²": {"HSE06": 2.5e-16, "DD-r²SCAN": 2e-16, "HISS": 2.9e-16, "r²SCAN": 3.5e-17}, "its_range_among_the_hybrids_in_decades": 0.2, "in_HSE06": {"coupling_eV_per_u½Å": 0.0035, "coupling_taken_at": "C_As–v_As(+2)", "Sommerfeld_factor_at_300_K": 0.13, "coefficient_at_300_K_cm³_per_s": 3.8e-09, "cross_section_cm²": {"150 K": 2e-16, "450 K": 2.5e-16}, "its_activation_energy_near_300_K_eV": 0.0}}, "agreement_between_methods": {"the_level_lies": {"in the gap's lower half": "HSE06, DD-r²SCAN, HISS and r²SCAN"}, "the_electron's_capture_is": {"inverted": "HSE06, DD-r²SCAN, HISS and r²SCAN"}, "the_hole's_capture_is": {"not inverted": "HSE06, DD-r²SCAN and r²SCAN", "inverted": "HISS"}, "range_of_λ_among_the_hybrids_as_percent_of_its_mean": 3}, "atoms_in_HSE06": {"orbital_that_takes_the_carrier": "By Löwdin's projections at x = 0.4 and one k-point, which can make like atoms differ, it has 28% on Ga7 (mostly p), 16% on Ga6 (mostly p), 16% on Ga5 (mostly p) and 6% on Ga1 (mostly p), and 11% on the half of the atoms that is furthest from the defect.", "bonds_and_near_distances_that_change_most_Å_from_+2_to_+1": ["Ga7–Ga6 4.887 → 4.252", "Ga7–Ga5 4.886 → 4.254", "Ga7–Ga1 5.214 → 4.733", "Ga7–As3 2.392 → 2.451", "Ga7–As4 2.392 → 2.450", "Ga7–As5 2.392 → 2.441", "As5–Ga8 2.498 → 2.474", "Ga6–As1 2.392 → 2.411", "Ga5–As2 2.392 → 2.411"], "shortest_distances_between_a_vacancy's_neighbours_Å": ["Ga–Ga 4.89 → 4.25 (4.01 in the perfect crystal)", "Ga–Ga 4.89 → 4.25 (4.01 in the perfect crystal)", "Ga–Ga 4.85 → 4.54 (4.01 in the perfect crystal)", "Ga–Ga 4.83 → 4.65 (4.01 in the perfect crystal)", "Ga–Ga 4.83 → 4.65 (4.01 in the perfect crystal)", "Ga–Ga 5.21 → 4.73 (4.01 in the perfect crystal)"], "columns": "atom | place at x = 0, in Å from the defect's middle | move to x = 1, in Å | moments at x = 0 and 1, in μB | Bader charges likewise", "nearest_atoms": ["C1 | 1.45 -1.45 0.01 | -0.01 0.01 0.00 | 0.00 0.00 | -1.49 -1.49", "Ga1 | 0.49 -0.49 1.44 | -0.03 0.03 -0.02 | 0.00 0.03 | 0.96 0.95", "Ga2 | 0.24 -2.63 -1.14 | -0.01 0.02 -0.01 | 0.00 0.00 | 1.00 0.99", "Ga3 | 2.63 -0.24 -1.14 | -0.02 0.01 -0.01 | 0.00 0.00 | 1.00 0.99", "Ga4 | 2.66 -2.66 1.19 | -0.01 0.01 0.00 | 0.00 0.00 | 0.95 0.95", "Ga5 | 0.28 3.15 -1.73 | -0.13 -0.08 0.12 | 0.00 0.10 | 0.75 0.70", "Ga6 | -3.15 -0.28 -1.73 | 0.09 0.14 0.12 | 0.00 0.10 | 0.75 0.70", "Ga7 | -3.19 3.19 1.71 | 0.30 -0.30 -0.34 | 0.00 0.33 | 0.76 0.55", "As1 | -1.32 -1.43 -2.76 | -0.02 0.03 0.03 | 0.00 0.01 | -0.80 -0.80", "As2 | 1.43 1.32 -2.76 | -0.03 0.02 0.03 | 0.00 0.01 | -0.80 -0.80", "As3 | -4.31 1.41 2.85 | 0.05 0.04 -0.06 | 0.00 0.04 | -0.80 -0.80", "As4 | -1.41 4.31 2.85 | -0.04 -0.05 -0.05 | 0.00 0.04 | -0.80 -0.80", "As5 | -4.33 4.33 -0.06 | 0.03 -0.03 0.03 | 0.00 0.05 | -0.81 -0.80", "Ga8 | -5.75 5.75 1.43 | 0.03 -0.03 -0.01 | 0.00 0.01 | 0.81 0.81"]}, "curves_in_HSE06": {"columns": "x | Q in u½Å | the cell's energy in eV above its own minimum, of C_As–v_As(+2) | of C_As–v_As(+1). Brackets mark a point that the curve leaves out, as one charge's electrons are changing their state there or before it, and a dash one that wasn't obtained.", "points": ["-2.07 | -11.50 | 2.545 | –", "-1.52 | -8.47 | 1.395 | –", "-1.00 | -5.58 | 0.605 | (1.057)", "-0.49 | -2.74 | 0.144 | 0.647", "0.00 | 0.00 | 0.000 | 0.334", "0.20 | 1.11 | 0.022 | 0.230", "0.40 | 2.22 | 0.090 | 0.139", "0.60 | 3.33 | 0.202 | 0.066", "0.80 | 4.44 | 0.355 | 0.018", "1.00 | 5.56 | 0.546 | 0.000", "1.55 | 8.59 | (1.126) | 0.151", "2.08 | 11.57 | (1.233) | (0.395)", "2.63 | 14.60 | – | (0.576)", "3.17 | 17.64 | – | (1.097)"]}, "host_crystal": {"primitive_cell_Å": ["2.8340 -2.8341 0.0000", "-2.8340 0.0000 -2.8340", "2.8340 2.8341 0.0000"], "supercell_matrix": [[3, 6, 3], [3, 0, 3], [3, 0, -3]], "nearest_image_Å": 17, "means_over_directions_in_r²SCAN": {"optical_permittivity": 11.67, "static_permittivity": 13.6, "mean_longitudinal_optical_phonon_meV": 36}, "masses_of_one_band_and_valley_in_HSE06": {"electron": {"density_of_states": 0.061, "harmonic_mean": 0.061}, "hole": {"density_of_states": 0.58, "harmonic_mean": 0.13}}}, "notes_on_the_results": {"notes_with_values_in_HSE06_unless_they_name_another_method": ["C_As–v_As(+1) is never the lowest charge (a negative U), by at least 0.20 eV: +2 and 0 are equal at 0.27 eV from the valence band's edge.", "In HSE06, DD-r²SCAN, HISS and r²SCAN the level stops moving along the line before it reaches the conduction band. An excited state, which an extended curve may follow, or other motions could still take it there, so this doesn't show that electrons are captured slowly.", "In this host bonds that should be equal can come out slightly unequal. "]}, "run_times": ["HSE06 relaxation and search for lower electronic states in our DFT code, 3 runs (215 atoms): 31 to 59 s each on one H100.", "HSE06 in our DFT code: both charges' relaxations, the points of both curves, and the searches for lower electronic states (215 atoms): 333 s on one H100.", "HSE06 relaxation of the perfect supercell, and band edges in the primitive cell, in our DFT code (216 atoms): 14 s on one H200.", "HSE06 electron–phonon couplings with the band edges in our DFT code (215 atoms): 316 s on one H100.", "DD-r²SCAN in our DFT code: both charges' relaxations, the points of both curves, and the searches for lower electronic states (215 atoms): 359 s on one H100.", "DD-r²SCAN relaxation of the perfect supercell, and band edges in the primitive cell, in our DFT code (216 atoms): 16 s on one H200.", "HISS in our DFT code: both charges' relaxations, the points of both curves, and the searches for lower electronic states (215 atoms): 440 s on one H100.", "HISS relaxation of the perfect supercell, and band edges in the primitive cell, in our DFT code (216 atoms): 31 s on one H200.", "r²SCAN in our DFT code: both charges' relaxations, the points of both curves, and the searches for lower electronic states (215 atoms): 2,628 s on 32 vCPUs (AMD EPYC 9755).", "r²SCAN relaxation of the perfect supercell, and band edges in the primitive cell, in our DFT code (216 atoms): 43 s on 32 vCPUs (Intel Xeon)."]}